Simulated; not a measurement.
{"formula": "HfTiAuIn", "space_group": "P4mm", "property": "Mössbauer parameters", "of": {"nucleus": "197Au"}, "method": {"name": "r²SCAN", "program": "dft", "known_error": "Those of linear gold(I) were 11 to 38% too small, and those of square-planar gold(III) up to 1.9 mm/s off, most of all where the measured one is near zero. These runs use the DFT code's usual PAW data, as the ground state did."}, "notes": ["The hyperfine field rests on the calculated magnetic order, leaves out its orbital and dipolar parts, which can be as large, and isn't given as a value. It has hardly been tested at this nucleus, and may be several times off.", "Spin–orbit coupling is left out, which can move the gradients at and beside Hf, Au and In. In our tests it moved some heavy elements' by next to nothing, and Bi's in Bi₂Se₃ by over half.", "The gradients are those of the magnetic state, whose order, uneven filling of the orbitals or slight distortion can give a site a gradient or an asymmetry that the structure's symmetry forbids.", "The line was fitted to shifts from −1.47 to +2.45 mm/s, so one outside that range may be further off.", "The remaining notes are on the crystal's structure and ground state.", "r²SCAN can give a metal moments that are too large, or that the real one lacks, and can choose the wrong order."], "caution": "The crystal's structure or ground state is in some doubt; see the notes after the results.", "structure": {"cell": {"a": 3.037, "c": 8.303}, "sites": [["Hf", "1a", 0, 0, 0], ["Ti", "1a", 0, 0, 0.4687], ["Au", "1b", 0.5, 0.5, 0.2442], ["In", "1b", 0.5, 0.5, 0.7258]], "relaxed_in": "r²SCAN", "starting_structure": "a calculated one from the Alexandria database"}, "values": {"sites": {"Au": {"isomer_shift_mm_per_s": null, "quadrupole_splitting_mm_per_s": -2.59, "Vzz_1e21_V_per_m2": -24.4, "asymmetry": 0, "Vzz_axis": "along c", "contact_hyperfine_field_T": null}}}, "ground_state": {"method": "r²SCAN", "program": "dft", "energy_above_hull_meV_per_atom": 84, "magnetic_order": "ferromagnetic", "kind_of_order_is_decided_in_this_method": false}, "notes_on_the_results": {"notes": ["The parameters are for atoms at rest. Velocities are for the γ ray of 77.3 keV. The splitting has the sign of eQVzz, for the ground level's tabulated quadrupole moment Q of +547 mb (Stone, IAEA, INDC(NDS)-0833, 2021).", "At Au the isomer shift comes out as +4.71 mm/s.", "At Au the calculation gives a contact hyperfine field of −26.5 T, counted as positive along the crystal's net spin moment.", "By Löwdin's projections in the DFT code, Au's d orbitals hold 9.53 electrons, and dxy + dx²−y² − (dxz + dyz)/2 − dz² is +0.05, with z along the axis of Vzz. These counts move charge from anions to cations, so they compare only between sites with like neighbours, and to about 0.03 electron. A positive imbalance makes Vzz more positive, but uneven p orbitals, which aren't counted, often outweigh it.", "The isomer shift is against a source in Pt, from the density at the nucleus by a straight line that is fitted to the measured shifts of 12 sites. It misses those by nearly a fifth of their range, so the shift isn't given as a value.", "The remaining notes are on the crystal's structure and ground state.", "The magnetic order is undecided, since the lowest states are too close to rank with confidence."]}, "run_times": {"this_property": ["r²SCAN single point with electric field gradients (4 atoms, 12,996 k-points, spin-polarised): 3.6 min on 16 vCPUs (Intel Xeon).", "r²SCAN single point with electric field gradients on a coarser k-mesh as a check (4 atoms, 5,054 k-points, spin-polarised): 3.2 min on 4 vCPUs (Intel Xeon).", "r²SCAN single point (4 atoms, 3,072 k-points, spin-polarised): 3.0 min on 4 vCPUs (Intel Xeon).", "Together these used 82 vCPU-minutes."]}}